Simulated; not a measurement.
{"formula": "MnCr2S4", "space_group": "Fd-3m", "property": "relaxed structure and ground state", "method": {"name": "r²SCAN+D4", "program": "dft", "in_general": "The crystal is relaxed with density functional theory in a plane-wave PAW code, using r²SCAN+D4, with spin. That is r²SCAN, a meta-GGA functional, with the D4 correction for dispersion forces. DFT starts from a learned potential's guess (PET-MAD or PET-OMat) where that lies near the starting structure, and from the starting structure too where the guess goes far. A few collinear magnetic orders are tried wherever a moment survives, and the relaxation keeps the starting symmetry unless such an order lowers it. All this is at 0 K, for perfectly ordered crystals, without zero-point energy, spin–orbit coupling or a Hubbard U. D4 adds an attraction between pairs of atoms, whose strength goes by their elements, their numbers of neighbours and their estimated charges, and a term for triples. For many elements the pairs' strength can change abruptly with the number of neighbours, which put steps of up to 40 meV per atom in the energies of their measured crystals as we scaled the cells. Such steps turned up with Be, Na, Mg, K, Ca, Cr, Mn, Fe, Co, Ni, Rb, Sr, Tc, Ru, Pd, In, Sn, Cs, Ba, Eu, Re, Os, Tl and Pb, though seldom with some of them. Smaller ones, of up to about 7 meV per atom, also turned up with some of the other elements, most often Mo and W."}, "notes": ["The dispersion term of r²SCAN+D4 can change abruptly with an atom's number of neighbours. As we scaled measured crystals' cells, this put steps of up to 41 meV per atom in the energies of some with Cr, and of up to 36 meV per atom in the energies of some with Mn. We didn't check this crystal or its elements' references for such a step. One could make its cell and energy wrong."], "structure": {"origin_choice": 2, "cell": {"a": 10.058}, "sites": [["Mn", "8a", 0.125, 0.125, 0.125], ["Cr", "16d", 0.5, 0.5, 0.5], ["S", "32e", 0.261, 0.261, 0.261]], "relaxed_in": "r²SCAN+D4", "starting_structure": "a measured one from the Crystallography Open Database", "before_relaxation": {"space_group": "Fd-3m", "origin_choice": 2, "cell": {"a": 10.11}, "sites": [["Mn", "8a", 0.125, 0.125, 0.125], ["Cr", "16d", 0.5, 0.5, 0.5], ["S", "32e", 0.2613, 0.2613, 0.2613]]}}, "values": {"volume_Å3_per_atom": 18.17, "density_g_per_cm3": 3.75, "formation_energy_eV_per_atom": -1.148, "band_gap_eV": 1.44, "least_direct_gap_eV": 1.47, "magnetic_order": "ferrimagnetic", "net_spin_moment_μB_per_formula_unit": 6.0, "largest_atomic_spin_moment_μB": 4.11}, "measured": ["Measured at an unlisted temperature: a = 10.110 Å (Raccah et al., Journal of Applied Physics, 1966; COD 9012044). The relaxed volume is 1.5% smaller. In the measured cell, the relaxed fractional coordinates put every atom within 0.01 Å of its measured place."], "notes_on_the_results": {"notes": ["Relaxed MnCr₂S₄: space group Fd-3m, 14 atoms in the primitive cell, 18.17 Å³ per atom, 3.75 g/cm³", "Neighbours: Mn has 4 S at 2.37 Å [MnS₄ tetrahedron]. Cr has 6 S at 2.41 Å [CrS₆ octahedron, angles 85 to 95°]. S has 1 Mn at 2.37 Å and 3 Cr at 2.41 Å. The shortest Cr–Cr distance is 3.56 Å.", "Formation energy: −1.148 eV per atom, from antiferromagnetic δ-Mn (space group Im-3m, not its usual form), antiferromagnetic bcc Cr (space group Im-3m) and orthorhombic S₈ (space group Fddd).", "Magnetism: ferrimagnetic, with a net moment of 6.00 μB per formula unit (μ₀M = 0.550 T). Spins are parallel out to 3.56 Å, and opposed in half of the Cr–Mn pairs at 4.17 Å and in all of the Mn–Mn pairs at 4.36 Å. The moments within atomic spheres, whose radii are about 0.4 of each atom's shortest bond and so grow with it, are Mn 4.11 and −4.06; Cr 2.77; S −0.06 μB.", "This is the lowest state found from nine collinear starts. On the structure relaxed from parallel spins, rougher runs with fewer k-points give the states these energies in meV per Mn or Cr atom, by the share of pairs that are opposed: this order (none of Cr–Cr at 3.57 Å, half of Cr–Mn at 4.18 Å and all of Mn–Mn at 4.37 Å), −6.1; parallel, 0; Cr opposed to Mn (none of Cr–Cr at 3.57 Å, all of Cr–Mn at 4.18 Å and none of Mn–Mn at 4.37 Å), +1.0. With each relaxed and with the full k-points, this state lies 7.4 meV per Mn or Cr atom below parallel spins. The list leaves out further states, from +10.9 up.", "Band gap (r²SCAN+D4): 1.44 eV, indirect, from W to X. Both edges belong to the majority spin. The least direct gap within one spin is 1.47 eV, at X."]}, "run_times": {"this_calculation": ["r²SCAN+D4 single point, 13 runs (spin-polarised): from 4 s (14 atoms, 3×3×3 k-mesh, light settings) to 19 s (14 atoms, 6×6×6 k-mesh) on 4 vCPUs (AMD EPYC), summing to 1.7 min.", "r²SCAN+D4 relaxation, 2 runs (14 atoms, 4×4×4 k-mesh, spin-polarised): 11 s (5 steps) and 18 s (4 steps) on 4 vCPUs (AMD EPYC).", "r²SCAN+D4 single point with band energies, 2 runs (14 atoms, 6×6×6 k-mesh, spin-polarised): 7 s (bands at 21 k-points) and 8 s (bands at 15 k-points) on 16 vCPUs (AMD EPYC).", "Together these used 13 vCPU-minutes."]}}